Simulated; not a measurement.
{"formula": "Na2Cu3Ge4O12", "space_group": "P-1", "property": "magnetic ground state among collinear orders", "method": {"name": "r²SCAN", "program": "dft", "known_error": "On insulators without a U in our tests, it told rightly whether a magnet has a net moment or is an antiferromagnet in 124 of 135, missed measured ordered moments by 0.4 μB on average, and gave an order to 9 of 22 that really have none. Its competing phases and elements may have used one too. Put on one zero, their energies agreed within 0.13 meV per atom in nine of ten, but about one magnetic run in fifty ended in another state."}, "notes": ["The moments are spins alone, and a site's is that within a sphere whose radius is about 0.4 of its atom's shortest bond.", "A label such as Cu1 counts that element's sites, in the structure's order."], "caution": "Some of these results are doubtful; see the notes after them.", "values": {"magnetic_order": "ferrimagnetic", "kind_of_order_is_decided_in_this_method": false, "net_moment_μB_per_formula_unit": 1.0, "magnetisation_T": 0.045, "site_moments_μB": {"Cu1": -0.67, "Cu2": 0.68, "O4": 0.07, "O5": 0.05}, "list_of_orders": [{"order": "spins opposed in all of the Cu1–Cu2 pairs at 3.00 Å, none of the Cu2–Cu2 pairs at 3.32 Å, none at 5.13 Å and all at 5.42 Å", "energy_meV_per_magnetic_atom": -22}, {"order": "spins opposed in all of the Cu1–Cu2 pairs at 3.00 Å, all of the Cu2–Cu2 pairs at 3.32 Å, none at 5.13 Å and all at 5.42 Å", "energy_meV_per_magnetic_atom": -22}, {"order": "spins opposed in all of the Cu1–Cu2 pairs at 3.00 Å, all of the Cu2–Cu2 pairs at 3.32 Å, all at 5.13 Å and all at 5.42 Å", "energy_meV_per_magnetic_atom": -22}, {"order": "the ground state's order (spins opposed in all of the Cu1–Cu2 pairs at 3.00 Å, none of the Cu2–Cu2 pairs at 3.32 Å, none at 5.13 Å and none at 5.42 Å)", "energy_meV_per_magnetic_atom": -21}, {"order": "parallel spins", "energy_meV_per_magnetic_atom": 0}]}, "structure": {"cell": {"a": 5.49, "b": 6.261, "c": 7.665, "alpha": 87.75, "beta": 77.62, "gamma": 87.68}, "sites": [["Na", "2i", 0.0892, 0.2467, 0.5949], ["Cu", "1a", 0, 0, 0], ["Cu", "2i", 0.4934, 0.8386, 0.1785], ["Ge", "2i", 0.2447, 0.3964, 0.1823], ["Ge", "2i", 0.3072, 0.7804, 0.6275], ["O", "2i", 0.0632, 0.5964, 0.6802], ["O", "2i", 0.2344, 0.9927, 0.7749], ["O", "2i", 0.2678, 0.171, 0.0517], ["O", "2i", 0.2789, 0.6528, 0.0922], ["O", "2i", 0.298, 0.8826, 0.4159], ["O", "2i", 0.4163, 0.3619, 0.3559]], "relaxed_in": "r²SCAN", "starting_structure": "a measured one from the Crystallography Open Database"}, "ground_state": {"method": "r²SCAN", "program": "dft", "energy_above_hull_meV_per_atom": 32}, "notes_on_the_results": {"notes": ["By their coarse meshes of k-points, the list's energies can be several meV off.", "The magnetic order is undecided, since the lowest states are too close to rank with confidence. One of them has opposed spins and no net moment, and the values are for another. Spins are opposed in all of the Cu1–Cu2 pairs at 3.02 Å and in none of the Cu2–Cu2 pairs at 3.33 Å.", "No state is clearly lower than this one, of those found from 18 collinear starts. The list's distances and energies, per Cu, are from rougher runs with fewer k-points, on the structure relaxed from parallel spins. With the two compared states relaxed and with the full k-points, this state lies 24 meV per Cu below parallel spins. The gap depends on the order: in r²SCAN and on the same k-points, another state, with opposed spins and no net moment, has a gap that is 0.14 eV wider. The list leaves out further states, from −21 up.", "Without a U, the gap in r²SCAN of a compound with moments on an open d shell can be several times too narrow."]}}